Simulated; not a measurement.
{"film": "amorphous In–Ga–Zn oxide (In:Ga:Zn = 3:1:1)", "defect": "one added H", "method": "Plane-wave PAW DFT in VASP 6.6.1, with the potentials In_d, Ga_d_GW, Zn, O and H, at 450 eV, in a periodic amorphous cell of about 72 metal atoms, made self-consistent at the one k-point (¼, ¼, ¼). Each run begins with a rough one in PBEsol, which in a charged cell gives a BRMIX warning, as it starts from neutral atoms. Every run is a single point at a structure that r²SCAN relaxed in our DFT code, in a cell that a learned potential had quenched. A defect's structure is a minimum from a search about one site. It needn't be the lowest there, nor its charge the stable one. The cell has one defect for about 100 O, and a uniform background cancels any charge. Its O are matched to the perfect film's by the least movement, which also names any vacant site, and a distance from the defect is from the nearest of that site and its H. The O K edge is the absorption of X-rays by one O's 1s electron, in the dipole approximation, as the mean of three polarisations. The cell is made self-consistent, without spin, with a whole 1s electron or half of one taken from that O and from the cell, in the meta-GGA r²SCAN or LAK. With that density held, the empty levels are found at four special k-points. A line's energy is its level, plus the cost in total energy of the whole hole in the same functional, plus one constant for each method, which puts crystalline ZnO's highest peak at 537.6 eV, the median of seven published spectra, which span 1.1 eV. Lines are Gaussians, 1 eV wide at half height, and there are no vibrations or excitations of a second electron. Everything is for 528 to 548 eV. The edge is where the cross-section first reaches 0.25 Mb, the mean energy is weighted by it, and a peak is a maximum that stands out by 3% of the highest. An initial-state shift is the depth of r²SCAN's 1s level with no hole, less the mean in the perfect cell. For that, the levels of the half of the atoms that lie furthest from the defect are aligned with the perfect cell's. The O is the hydroxyl's, or at a vacancy the one within 4 Å whose level the vacancy changes most, up or down. It's compared with the O at the same site of the perfect film. A film's spectrum would be the mean over all its O. The initial-state shifts aren't corrected for the charged defect's periodic images or background. In, Ga and Zn count as bonded to O within 2.65, 2.35 and 2.5 Å, and to H within 2.45, 2.2 and 2.25, and H to O within 1.3.", "film's_making": "The film is modelled by 8 cubic, periodic and stoichiometric cells of 168 atoms, with no surface and no hydrogen of their own. A learned potential cooled each from a melt, at 10 K/ps from 1,900 to 700 K, at no pressure. r²SCAN relaxed the cells to zero pressure, though a cube keeps a shear stress of about 1 GPa, and aged them: it put a vacancy (neutral, and +2) or a proton at each O, or a hydride beside each metal atom, relaxed, undid that and relaxed again, and kept any form that was over 0.04 eV lower with no O–O or metal–metal bond. A wider search can still find lower ones. A sputtered or ALD film isn't made so, and its structure may differ.", "known_errors": "At three sites in r²SCAN with a whole hole, a 3×3×3 mesh in place of the four k-points changed the cross-section by 1% on average, and moved the edge and peaks by at most 0.1 eV, though a faint peak can come or go. No larger cell was tried, and no second code has repeated a spectrum.", "lab_check": "Six measured peaks of crystalline β-Ga₂O₃, In₂O₃ and Mg(OH)₂ were compared with our nearest ones. On the scale that we had fixed beforehand, from the highest peaks of ZnO and MgO, r²SCAN's with a whole hole were 1.0 eV off on average, or 30% of the peaks' spacing, which misses our bar of 15%. That matched different peaks of MgO, so after seeing the spectra we set the scale here on ZnO alone. On it the miss is 0.5 eV (15%) with a whole hole in either functional, which is no fresh test. Half a hole does as well on the oxides, but gives no separate first peak in the hydroxide. The heights weren't checked, and we found no measured spectrum of a film like these or of a defect.", "series": "O K edges: added H atoms in amorphous In–Ga–Zn oxide (In:Ga:Zn = 3:1:1)", "cell": {"name": "cell 2, site 72", "atoms_with_no_defect": "In42 Ga14 Zn14 O98", "side_Å": 12.91, "film's_density_g/cm³": 6.27}, "charge": "+1", "hydrogen_is": "a hydroxyl", "atoms_within_4_Å_of_the_defect_or_described_below,_by_their_numbers_in_this_cell,_xyz_in_Å": "H 168: 0.00 0.00 0.00; O 124: -0.65 0.10 0.71; O 112: -1.45 1.10 -1.64; O 142: 0.92 -2.01 -1.09; Ga 52: -2.11 1.51 0.02; In 26: 0.18 1.44 2.19; In 1: -0.68 -2.53 0.29; In 31: 0.35 1.75 -2.46; O 152: 0.44 -2.35 2.04; Zn 59: -1.72 -0.87 -2.50; O 113: 1.37 2.76 1.03; O 136: 0.14 -0.24 -3.26; O 72: -2.22 -2.15 -1.09; O 82: -1.38 2.77 1.16; Ga 46: 1.45 -1.36 -2.76; O 80: -3.36 0.88 1.25; O 86: 1.26 0.10 3.50; O 165: -1.64 -0.18 3.46; Ga 54: -3.03 -0.57 2.32; In 4: 2.90 -2.50 -0.59; O 128: -2.87 -2.24 1.56", "about_this_form": ["A wider search in r²SCAN has since found a lower form at this site and charge."], "O": "atom 124", "is": "a hydroxyl's O", "neighbours_(and_how_many_O_each_metal_has)": "Ga at 2.15 Å (5 O), In at 2.16 Å (5 O); H at 0.967 Å", "from_the_defect_Å": 0.97, "in_the_perfect_film": "Ga at 1.99 Å (5 O), In at 2.16 Å (5 O), Ga at 2.20 Å (5 O), In at 2.38 Å (6 O)", "moved_from_there_Å": 0.52, "initial-state_shift_in_r²SCAN_eV": 1.18, "of_which_the_change_from_the_perfect_film_eV": 1.22, "absorption_in_the_perfect_film": {"cross-section_in_Mb_at_every_0.5_eV_from_528_eV": {"r²SCAN, whole hole": "0.00 0.00 0.00 0.00 0.01 0.06 0.17 0.32 0.48 0.68 0.88 0.91 0.89 0.82 0.74 0.63 0.55 0.52 0.52 0.57 0.65 0.75 0.87 0.85 0.75 0.69 0.61 0.54 0.53 0.46 0.36 0.30 0.27 0.29 0.31 0.30 0.30 0.32 0.33 0.32 0.30", "r²SCAN, half a hole": "0.00 0.00 0.00 0.01 0.04 0.11 0.22 0.33 0.48 0.71 0.93 1.00 0.95 0.93 0.85 0.71 0.61 0.58 0.60 0.65 0.73 0.91 1.03 1.02 0.94 0.86 0.80 0.79 0.73 0.58 0.44 0.37 0.37 0.39 0.37 0.34 0.35 0.37 0.37 0.35 0.32", "LAK, whole hole": "0.00 0.00 0.00 0.00 0.02 0.08 0.20 0.34 0.48 0.67 0.85 0.89 0.86 0.78 0.71 0.62 0.57 0.53 0.49 0.53 0.61 0.70 0.81 0.81 0.72 0.68 0.61 0.55 0.52 0.46 0.37 0.30 0.28 0.30 0.31 0.31 0.30 0.32 0.32 0.30 0.28"}, "peaks_in_eV_(and_Mb)": {"r²SCAN, whole hole": "533.4 (0.91), 539.2 (0.88), 546.9 (0.33)", "r²SCAN, half a hole": "533.4 (1.00), 539.1 (1.04), 544.5 (0.39), 546.7 (0.38)", "LAK, whole hole": "533.5 (0.89), 539.2 (0.83), 546.7 (0.32)"}, "edge_eV": {"r²SCAN, whole hole": 531.27, "r²SCAN, half a hole": 531.15, "LAK, whole hole": 531.19}, "mean_energy_eV": {"r²SCAN, whole hole": 538.32, "r²SCAN, half a hole": 538.5, "LAK, whole hole": 538.31}}, "absorption_with_the_defect": {"cross-section_in_Mb_at_every_0.5_eV_from_528_eV": {"r²SCAN, whole hole": "0.00 0.00 0.00 0.00 0.00 0.00 0.00 0.01 0.07 0.22 0.37 0.57 0.81 0.97 1.01 0.98 1.05 1.08 0.95 0.80 0.70 0.67 0.69 0.69 0.72 0.73 0.71 0.60 0.52 0.47 0.40 0.37 0.37 0.35 0.35 0.37 0.37 0.37 0.37 0.35 0.34", "r²SCAN, half a hole": "0.00 0.00 0.00 0.00 0.00 0.00 0.00 0.01 0.05 0.13 0.25 0.40 0.56 0.72 0.84 0.87 0.83 0.86 1.04 1.07 0.89 0.88 0.91 0.92 0.96 0.99 0.89 0.80 0.75 0.63 0.53 0.50 0.46 0.42 0.42 0.43 0.45 0.46 0.42 0.38 0.39", "LAK, whole hole": "0.00 0.00 0.00 0.00 0.00 0.00 0.00 0.02 0.13 0.32 0.43 0.57 0.78 0.90 0.95 0.94 1.01 1.11 0.98 0.78 0.67 0.65 0.64 0.63 0.65 0.68 0.68 0.60 0.51 0.48 0.42 0.37 0.37 0.37 0.37 0.37 0.36 0.35 0.36 0.34 0.33"}, "peaks_in_eV_(and_Mb)": {"r²SCAN, whole hole": "534.9 (1.01), 536.3 (1.09), 540.5 (0.73)", "r²SCAN, half a hole": "535.3 (0.87), 537.3 (1.10), 540.4 (0.99), 546.3 (0.46)", "LAK, whole hole": "536.5 (1.11), 540.7 (0.68)"}, "edge_eV": {"r²SCAN, whole hole": 532.61, "r²SCAN, half a hole": 532.99, "LAK, whole hole": 532.31}, "mean_energy_eV": {"r²SCAN, whole hole": 538.98, "r²SCAN, half a hole": 539.64, "LAK, whole hole": 538.94}}, "change_from_the_perfect_film_eV": {"edge": {"r²SCAN, whole hole": 1.34, "r²SCAN, half a hole": 1.83, "LAK, whole hole": 1.12}, "mean energy": {"r²SCAN, whole hole": 0.65, "r²SCAN, half a hole": 1.14, "LAK, whole hole": 0.63}}, "run_times": ["r²SCAN ground state, with core levels and field gradients, in VASP, 2 runs (168 to 169 atoms): 642 to 664 s each on 16 vCPUs (AMD EPYC, Intel Xeon).", "r²SCAN single point with a core hole, and its absorption at that density, in VASP, 2 runs (168 to 169 atoms): 2,160 to 2,351 s each on 16 vCPUs (AMD EPYC).", "r²SCAN single point with half a core hole, and its absorption at that density, in VASP, 2 runs (168 to 169 atoms): 2,105 to 2,207 s each on 16 vCPUs (AMD EPYC, Intel Xeon).", "LAK single point with a core hole, and its absorption at that density, in VASP, 2 runs (168 to 169 atoms): 2,398 to 2,507 s each on 16 vCPUs (AMD EPYC, Intel Xeon).", "LAK ground state, with core levels and field gradients, in VASP, 2 runs (168 to 169 atoms): 592 to 1,365 s each on 16 vCPUs (AMD EPYC)."]}